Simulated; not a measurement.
{"material": "amorphous B₀.₇Sr₀.₃O₁.₃₅ on GaN", "family": "amorphous insulators on GaN and silicon carbide", "design": {"channel": "GaN", "host": "B", "guest": "Sr", "share": 0.3, "nitrogen": 0}, "what": "band alignment of amorphous B₀.₇Sr₀.₃O₁.₃₅ on GaN(0001)", "method": "The line-up is the mean of 10 stacks in r²SCAN, and the insulator's edges are the median of 6 vibrating cells in dielectric-dependent PBE0. All were quenched with the learned potential PET-MAD. The channel's edges are HSE06's, with spin–orbit coupling. The code is our DFT code, but for the channel's lattice and spin–orbit shift and the permittivity, which are VASP's. The interfaces are abrupt, with no interlayer. A stack has a gap if r²SCAN gives it over 0.3 eV at its one k-point. The others are averaged in, and the barriers are unsound if they are the majority. The optical permittivity is from r²SCAN in VASP.", "check_against_measurements": {"summary": "Barriers for holes were compared with 18 photoemission values from three groups, mostly of simple oxides on GaN. A change of insulator within one group's values was 0.63 eV off, against 1.03 eV for predicting no change, but among the metal oxides alone it was hardly better than predicting no change. Barriers for electrons failed the same check (1.6 eV off, no better than no change), and oxynitrides, the interface's own dipole and the other properties are unchecked.", "properties": {"barrier for holes": {"bar": "missed, with an error in a change of 0.63 eV, where 0.5 was allowed and predicting no change gives 1.03", "least_change_taken_as_resolved": "0.65 eV"}}, "failed": {"barrier for electrons": "an error in a change of 1.63 eV, against a bar of 0.50 and 1.60 for predicting no change"}}, "known_limit": "Against 12 measured cases on GaN and SiC, ten of this method's conduction edges were within about 0.8 eV, as often high as low. MgO's was about 3 eV too low, and that of an oxide of Al and Ti 1.5 eV too high. So a change in the barrier for electrons between insulators was no better than predicting none.", "caveats": ["By our own rule, a cell is partly crystallised if its cations' strongest Bragg peak is over half a perfect crystal's. Glassy ones have 0.15 to 0.4 of it, and some lie between.", "The hybrid's gaps of these glasses can miss those of real films by about 2 eV either way. Silica's is 9.9 eV against a measured 8.9 (Afanas'ev and Stesmans, 2000), and MgO's barriers on GaN are 2.3 eV for holes and 0.1 for electrons, against a measured 1.2 and 2.8 (Supardan and colleagues, 2019)."], "percent_of_stacks_with_a_gap": 100.0, "channel_gap_ev": 3.154, "values": {"electron_barrier_ev": 3.014, "hole_barrier_ev": 1.761, "insulator_gap_ev": 7.929, "density_g_cm3": 2.665, "optical_permittivity": 2.302}, "standard_errors_of_sampling": {"electron_barrier_ev": 0.171, "hole_barrier_ev": 0.171, "insulator_gap_ev": 0.134, "density_g_cm3": 0.032, "optical_permittivity": 0.015}, "partly_crystallised_but_counted_with_the_rest": {"stacks": "0 of 10", "cells_of_the_glass": "0 of 6"}, "definitions": "The barrier for holes is the channel's valence edge less the insulator's, and that for electrons is the insulator's conduction edge less the channel's. By our own rule, the glass's valence edge passes over one filled level for every 20 anions, which in oxides usually puts it 0.2 to 0.7 eV under the highest, and with nitrogen can put it further. Its conduction edge passes over up to as many empty levels that are spread over fewer than ten atoms.", "run_times": ["r²SCAN and HSE06 on the channel's crystal in our DFT code (4 atoms): 11 s on 16 vCPUs (Intel Xeon).", "melt, quench and vibrations of the glass with PET-MAD, 6 runs (122 atoms): 3,415 to 3,608 s each on 4 vCPUs (AMD EPYC).", "r²SCAN relaxation of the glass in our DFT code, 6 runs (122 atoms): 306 to 1,105 s each on 16 vCPUs (AMD EPYC, Intel Xeon).", "levels of the glass in our DFT code, once with HSE06 and twice with dielectric-dependent PBE0, 6 runs (122 atoms): 267 to 363 s each on 16 vCPUs (AMD EPYC).", "melt and quench of the insulator on the channel with PET-MAD, 10 runs (304 atoms): 1,252 to 2,907 s each on 16 vCPUs (AMD EPYC).", "r²SCAN relaxation of the stack in our DFT code, 10 runs (394 atoms): 636 to 1,874 s each on 16 vCPUs (Intel Xeon)."]}